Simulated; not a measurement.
{"material": "amorphous Ta₆₇Ti₁₃Ge₁₂Hf₈ oxide", "family": "optical oxide films and glasses", "design": {"base": "Ta", "second": "Hf", "second_percent": 8, "third": "Ge", "third_percent": 12, "fourth": "Ti", "fourth_percent": 13}, "nominal_atomic_percent": {"Ge": 3.6, "Hf": 2.4, "O": 70.01, "Ta": 20.09, "Ti": 3.9}, "method": "One cell of this glass, which learned potentials quenched from the melt and DFT then relaxed. One cell's values scatter about the glass's. Springs kept the hot anions from pairing. So fast a quench leaves more disorder than a real glass has, and the composition may really crystallise or unmix. VASP then calculated the cells in r²SCAN+rVV10 at one k-point, without spin. A cell counts as relaxed if no force is over 0.15 eV/Å. A learned potential proposes how the ions follow a strain or a field, and directions in which it slides are pinned. That can leave one cell's modulus a fifth too high. The moduli are Voigt's averages, an upper bound. Neighbours are counted within 1.32 times the cation's usual distance to its three nearest anions, and their means are over the cations. The mean bond length averages each kind of bond's median. The formation energy is from the elements' crystals and molecules, whose runs had their own cutoff and k-meshes, with no correction. The electrons' responses are plain r²SCAN's. The spectrum is of independent electrons on a finer mesh, with the empty bands raised by HSE06's shift. Tauc's line is fitted where α is 30,000 to 200,000 per cm, and no gap is given where it ends well below the cells' lowest transitions. The index is at 633 nm, from ε∞ in a finite field, with that spectrum's dispersion.", "check_against_measurements": {"summary": "Against measurements on dense films and bulk glasses of oxides and oxynitrides, this method's mean error, and its root-mean-square error in a change, were: density 1% low and 5% (45 cases); Young's modulus 18% low and 21% (29 cases); index 1% high and 3% (34 cases); dielectric constant κ 3% low and 37% (76 cases); Tauc gap 13% low and 23% (31 cases, and 1 with no value). Over amorphous materials of all sorts, they were 1% high and 2% for 50 bond lengths, and 1% high and 13% for 53 coordination numbers. No formation energy or thermal conductivity was compared.", "properties": {"density": {"bar": "met", "least_change_taken_as_resolved": "12%"}, "Young's modulus": {"bar": "missed, with an error in a change of 21% (23% among films), against a bar of 11% and 64% for predicting no change", "least_change_taken_as_resolved": "26%"}, "refractive index": {"bar": "missed, with an error in a change of 4.1% among films, against a bar of 3.5% and 19% for predicting no change", "least_change_taken_as_resolved": "7%"}, "dielectric constant κ": {"bar": "missed, with an error in a change of 37% (45% among films), against a bar of 15% and 90% for predicting no change", "least_change_taken_as_resolved": "57%"}, "Tauc gap": {"bar": "missed, with an error in a change of 23%, against a bar of 9% and 39% for predicting no change", "least_change_taken_as_resolved": "26%"}, "mean bond length": {"bar": "missed, with an error in a change of 2.7% among films, against a bar of 2% and 22% for predicting no change", "least_change_taken_as_resolved": "4%"}, "mean coordination number": {"bar": "missed, with an error in a change of 13% (15% among films), against a bar of 10% and 69% for predicting no change", "least_change_taken_as_resolved": "17%"}}}, "atoms_in_the_cell": {"Ge": 4, "Hf": 2, "O": 70, "Ta": 20, "Ti": 4}, "density_g_per_cm3": 7.013, "youngs_modulus_gpa": 93.689, "mean_coordination": 5.567, "mean_bond_length_angstrom": 1.945, "formation_energy_ev_per_atom": -2.923, "static_dielectric_constant": 16.603, "refractive_index": 2.097, "tauc_gap_ev": 4.629, "bulk_modulus_gpa": 66.906, "shear_modulus_gpa": 36.984, "electronic_dielectric_constant": 4.227, "hse06_gap_between_levels_at_gamma_ev": 4.75, "failures": [], "structure_from_the_learned_potential": {"cubic_cell_side_angstrom": 11.177, "positions_angstrom": {"Ge": [[1.686, 9.003, 7.343], [8.061, 10.115, 1.184], [8.484, 3.635, 7.367], [3.472, 2.02, 5.825]], "Hf": [[0.242, 10.513, 10.694], [9.473, 6.328, 5.253]], "O": [[8.759, 10.471, 7.077], [5.496, 3.061, 9.717], [7.197, 10.728, 10.868], [11.088, 4.861, 5.869], [4.94, 0.442, 9.567], [2.704, 9.959, 8.438], [3.059, 6.188, 6.253], [2.614, 3.58, 9.813], [1.972, 8.668, 3.203], [8.499, 0.396, 2.22], [5.916, 1.754, 3.216], [9.25, 6.133, 3.273], [3.768, 0.297, 5.545], [6.842, 9.654, 2.494], [1.307, 0.98, 10.466], [3.874, 5.606, 8.837], [6.189, 6.828, 2.857], [6.485, 7.269, 7.287], [4.252, 7.915, 8.215], [10.352, 0.053, 9.016], [8.231, 4.954, 6.168], [2.368, 7.384, 10.791], [7.183, 2.73, 6.658], [9.615, 1.747, 5.126], [3.879, 4.41, 2.787], [5.34, 4.49, 7.379], [0.186, 9.74, 6.816], [5.112, 6.19, 0.067], [0.154, 8.773, 9.733], [8.45, 8.319, 1.015], [5.584, 5.826, 5.325], [10.296, 8.647, 2.738], [10.926, 3.328, 10.694], [9.357, 7.507, 6.962], [7.751, 1.165, 8.968], [10.09, 3.013, 7.366], [9.046, 5.512, 0.642], [10.165, 5.967, 9.475], [0.364, 6.748, 1.405], [2.696, 8.872, 5.936], [1.158, 9.494, 1.06], [8.231, 4.2, 8.991], [3.443, 6.872, 1.946], [9.036, 2.851, 2.527], [3.236, 1.91, 0.822], [7.105, 3.864, 3.815], [0.033, 0.448, 2.019], [0.088, 7.299, 5.06], [3.117, 2.004, 3.499], [2.042, 3.09, 5.497], [1.439, 3.678, 1.575], [0.535, 1.143, 6.515], [0.275, 2.684, 3.756], [3.635, 2.299, 7.571], [10.243, 10.72, 4.301], [4.705, 8.922, 10.467], [6.203, 4.269, 1.462], [6.366, 9.759, 8.139], [8.699, 8.698, 8.946], [5.92, 1.546, 0.917], [7.936, 7.692, 4.975], [1.676, 5.378, 3.958], [9.507, 10.45, 0.004], [1.564, 10.87, 4.227], [3.951, 10.709, 2.684], [8.005, 2.816, 0.103], [0.983, 7.377, 7.674], [4.634, 8.635, 4.168], [4.793, 3.0, 5.233], [6.64, 9.6, 5.505]], "Ta": [[8.64, 10.641, 9.246], [0.468, 9.927, 2.943], [6.459, 8.508, 3.883], [3.999, 7.103, 10.054], [2.126, 3.696, 3.298], [4.643, 9.871, 8.884], [7.132, 2.803, 2.127], [0.008, 2.767, 5.77], [6.388, 1.498, 10.241], [9.925, 1.33, 3.187], [10.39, 7.554, 8.653], [9.671, 7.041, 1.738], [1.668, 2.678, 11.083], [4.33, 1.262, 2.245], [9.26, 4.148, 10.578], [7.621, 8.681, 6.857], [4.752, 6.291, 7.017], [4.99, 5.732, 1.957], [3.206, 9.959, 4.462], [6.312, 4.035, 5.477]], "Ti": [[1.278, 6.128, 5.587], [4.152, 3.629, 8.667], [1.897, 7.7, 1.479], [10.332, 11.055, 6.177]]}}, "structure_relaxed_by_dft": {"cubic_cell_side_angstrom": 10.972, "positions_angstrom": {"Ge": [[1.678, 8.914, 7.293], [7.78, 9.847, 1.347], [8.324, 3.551, 7.221], [3.477, 2.069, 5.514]], "Hf": [[0.147, 10.487, 10.577], [9.433, 6.312, 5.212]], "O": [[8.504, 10.149, 6.902], [5.395, 3.238, 9.474], [6.916, 10.444, 10.792], [10.971, 4.897, 5.8], [4.762, 0.607, 9.451], [2.659, 9.92, 8.357], [3.211, 6.234, 5.958], [2.556, 3.663, 9.489], [1.912, 8.318, 3.043], [8.177, 0.523, 2.256], [5.818, 1.59, 3.236], [8.908, 6.062, 3.318], [3.873, 0.315, 5.335], [6.887, 9.248, 2.849], [1.395, 1.001, 10.233], [3.808, 5.676, 8.53], [6.19, 6.559, 2.591], [6.663, 6.795, 7.78], [4.238, 7.922, 8.191], [9.975, 0.13, 8.97], [8.186, 4.871, 6.011], [2.049, 7.123, 10.314], [7.03, 2.683, 6.452], [9.443, 1.749, 5.074], [3.758, 4.433, 2.539], [5.293, 4.605, 7.05], [0.126, 9.557, 6.804], [5.302, 5.905, 10.714], [0.196, 8.768, 9.556], [8.093, 8.063, 0.925], [5.829, 6.016, 5.078], [9.94, 8.502, 2.64], [10.704, 3.179, 10.411], [9.281, 7.227, 7.033], [7.458, 1.089, 8.745], [9.958, 3.004, 7.326], [8.674, 5.275, 0.741], [10.051, 5.785, 9.522], [0.207, 6.581, 1.298], [2.662, 8.776, 5.864], [1.126, 9.26, 0.977], [7.989, 4.138, 8.824], [3.537, 6.772, 1.228], [9.047, 2.82, 2.365], [3.181, 2.094, 0.863], [7.105, 3.73, 3.647], [0.021, 0.36, 1.9], [0.197, 7.337, 4.973], [3.036, 2.013, 3.533], [2.032, 3.21, 5.422], [1.267, 3.759, 1.459], [0.589, 1.112, 6.419], [0.334, 2.602, 3.698], [3.696, 2.339, 7.272], [10.053, 10.491, 4.237], [4.401, 8.841, 10.499], [6.088, 3.943, 1.351], [6.371, 9.585, 8.27], [8.609, 8.467, 8.924], [5.763, 1.42, 0.906], [7.94, 7.843, 5.125], [1.611, 5.394, 3.784], [9.222, 10.208, 0.169], [1.551, 10.613, 4.113], [3.783, 10.486, 2.499], [7.856, 2.625, 0.048], [1.071, 7.226, 7.575], [4.466, 8.372, 3.841], [4.73, 3.168, 4.954], [5.732, 8.337, 6.014]], "Ta": [[8.285, 10.369, 9.268], [0.46, 9.601, 2.877], [6.245, 7.879, 4.011], [3.878, 6.978, 9.998], [2.064, 3.724, 3.133], [4.54, 9.797, 8.918], [7.126, 2.523, 2.108], [0.087, 2.746, 5.734], [6.254, 1.701, 10.042], [9.825, 1.309, 3.156], [10.346, 7.37, 8.636], [9.314, 6.854, 1.704], [1.658, 2.743, 10.784], [4.247, 1.248, 2.206], [9.096, 4.094, 10.351], [7.475, 8.304, 7.056], [4.851, 6.516, 6.862], [5.047, 5.492, 1.594], [3.22, 9.77, 4.351], [6.293, 4.086, 5.285]], "Ti": [[1.403, 6.139, 5.469], [4.1, 3.746, 8.321], [1.776, 7.476, 1.22], [10.048, 10.836, 6.108]]}}, "run_times": ["melt and quench on the learned potential PET-MAD-S 1.6 (with VASP's single points, to correct its pressure), 6 runs (100 atoms): 7,789 to 8,411 s each on 4 vCPUs (AMD EPYC).", "r²SCAN+rVV10 relaxation in VASP, 6 runs (100 atoms): 1,345 to 4,708 s each on 16 vCPUs (AMD EPYC, Intel Xeon).", "r²SCAN response to a field in VASP, 4 runs (100 atoms): 1,199 to 2,959 s each on 16 vCPUs (AMD EPYC, Intel Xeon).", "r²SCAN+rVV10 force constants in VASP, 4 runs (100 atoms): 968 to 1,464 s each on 16 vCPUs (AMD EPYC, Intel Xeon).", "r²SCAN+rVV10 elastic constants in VASP, 6 runs (100 atoms): 1,677 to 2,524 s each on 16 vCPUs (AMD EPYC, Intel Xeon).", "HSE06 levels in VASP, 4 runs (100 atoms): 215 to 334 s each on 16 vCPUs (AMD EPYC).", "r²SCAN optical spectrum in VASP, 4 runs (100 atoms): 557 to 1,112 s each on 16 vCPUs (AMD EPYC, Intel Xeon)."]}